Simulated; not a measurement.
{"formula": "ZnSiO3", "space_group": "C2/c", "property": "point defect", "of": {"defect": "P on Si's site"}, "method": {"name": "DD-RSH-CAM supercell at one k-point, with the atoms held where r²SCAN left them after a search in PBEsol, and corrected for its size", "program": "VASP 6.6.1, with our DFT code for the band gap and the permittivities, and pydefect 0.10.1 for the correction", "known_error": "Seventeen donors' levels were 0.19 eV from measured ones on average, but the six deeper than 0.1 eV were 0.4 off and the worst 1.7."}, "notes": ["Charges from +1 to −1 were calculated, in a supercell of 80 atoms whose images lie 9.8 Å apart. There, at one mean-value k-point, away from Γ, VASP relaxed ten defect structures with PBEsol, and then, with r²SCAN, the best at each charge that the defect held. A relaxation stops, often at its first step in the second functional, once it is predicted to gain under 4 meV more in the first or 8 meV in the second, and that gain is counted. One that runs out of steps may have up to 50 meV left. The size correction (after Kumagai and Oba) uses a static permittivity of 6.1 to 9.9 by axis.", "Only the nearest neighbours are listed, so longer bonds may be left out.", "In our tests on nine oxides of Zn, Cd or main-group metals, DD-RSH-CAM's gap was always wider than the measured one, by 0.7 eV on average. So this gap may be too wide, and levels may lie nearer one edge or both than is given.", "The remaining notes are on the crystal's structure and ground state.", "The measured crystal that matches it was made under high pressure, and may be only metastable at normal pressure.", "The gap in r²SCAN is typically 20 to 30% too narrow, by our tests."], "caution": "Some of these results are doubtful; see the notes after them.", "structure": {"cell": {"a": 9.8, "b": 9.204, "c": 5.294, "beta": 111.72}, "sites": [["Zn", "4e", 0, 0.109, 0.25], ["Zn", "4e", 0, 0.766, 0.25], ["Si", "8f", 0.1976, 0.4154, 0.2334], ["O", "8f", 0.1207, 0.2606, 0.1253], ["O", "8f", 0.1231, 0.0865, 0.644], ["O", "8f", 0.1448, 0.4735, 0.4737]], "relaxed_in": "r²SCAN", "starting_structure": "a measured one from the Crystallography Open Database"}, "values": {"host_band_gap_eV": 7.83, "stable_charges": [1, -1], "transition_levels": [{"charges": "+1/-1", "above_valence_band_eV": 7.4, "below_conduction_band_eV": 0.43}]}, "ground_state": {"method": "r²SCAN", "program": "our DFT code", "energy_above_hull_meV_per_atom": 28, "magnetic_order": "none"}, "notes_on_the_results": {"notes": ["VASP then ran DD-RSH-CAM on three of the defect's structures and on the perfect cell, with the atoms held. Those are the states that were stable in r²SCAN or might become so, and the hybrid hasn't tested any other charge. The valence-band top is the perfect cell's highest level, moved by r²SCAN's step from its k-point to the true top, and the gap of 7.8 eV is DD-RSH-CAM's by our DFT code. DD-RSH-CAM's share of exact exchange falls from 100% at short range to 33% at long range, which is the inverse of the crystal's electronic permittivity, and is half way between at 0.3 Å.", "As the Fermi level rises through the gap, the defect's charge goes from +1 to −1. (+1/−1) lies 7.40 eV above the valence-band top and 0.43 eV below the conduction-band bottom. It takes more than one electron at once (negative U), and there the charge 0 lies 0.24 eV higher.", "Counting from the valence-band top, the study from r²SCAN's energies, in HSE06's gap of 5.5 eV, has (+1/0) at 5.20 eV; (0/−1) unsettled at 5.52 eV. That puts (+1/0) 0.34 eV below HSE06's conduction-band bottom. That study's energy at a charge of 0 isn't plain r²SCAN's, whose self-interaction tends to spread a carrier. The trapped electron's energy is taken from its orbital, as calculated in the same structure without that carrier.", "At a charge of +1, it has 4 O at 1.52 to 1.56 Å, where Si had 4 O at 1.63 Å. At a charge of −1, it has 4 O at 1.63 to 1.86 Å, where Si had 4 O at 1.63 Å, and lies 0.4 Å off the site, and one O atom has moved 1.3 Å off its site.", "At a charge of −1, DD-RSH-CAM leaves a force of 0.9 eV/Å, net of any in the perfect cell, on an atom, so that state might gain up to some tenths of an eV by relaxing. With self-interaction taken out, the study in r²SCAN traps an electron 0.34 eV from the conduction-band bottom, at a charge of 0. Methods can differ by half an eV or more on such a carrier, even on one structure."]}, "run_times": {"this_property": ["Our DFT code, r²SCAN DFPT permittivity and Born charges with their ground state (20 atoms, 45 k-points, further k-points of its own for the field's response): 31 s on 4 vCPUs (Intel Xeon 6975P-C).", "Our DFT code, RPA@r²SCAN dielectric matrix at one q-point with its ground state (20 atoms, 3 k-points, 925 empty bands, 150 eV screening cutoff): 18 s on 16 vCPUs (AMD EPYC).", "Our DFT code, DD-RSH-CAM single point (20 atoms, 24 k-points): 57 s on 16 vCPUs (AMD EPYC).", "Our DFT code, DD-RSH-CAM's screened stand-in single point with band energies (20 atoms, 24 k-points, bands at 1 k-point): 50 s on 16 vCPUs (AMD EPYC).", "Our DFT code, r²SCAN single point (20 atoms, 45 k-points): 14 s on 4 vCPUs (Intel Xeon Platinum 8259CL).", "Our DFT code, HSE06 single point with band energies (20 atoms, 24 k-points, bands at 1 k-point): 40 s on 16 vCPUs (AMD EPYC).", "Our DFT code, r²SCAN single point with band energies (20 atoms, 90 k-points, bands at 4 k-points): 15 s on 4 vCPUs (AMD EPYC).", "Our DFT code, r²SCAN DFPT Γ-point phonons, permittivity and Born charges with their ground state (20 atoms, 45 k-points, further k-points of its own for the field's response): 4 s on one H100 GPU.", "pydefect, finite-size charge corrections, 18 runs: 2 to 3 s each on 4 vCPUs (AMD EPYC), summing to 44 s.", "Its runs, timed or not, include those on the perfect crystal, and the semilocal search for the defect's structures."]}}